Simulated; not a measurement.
{"material": "amorphous SiO₂/largely crystalline HfO₂ with an oxide layer of 75% In and 25% Sr", "family": "dipole layers between amorphous silica and largely crystalline hafnia", "design": {"dopant": "In", "codopant": "Sr", "share": 25}, "added_cations_1e14_per_cm2": {"In": 5.44, "Sr": 1.81}, "method": "Learned potentials made this structure. NEP89 quenched the two films, and PET-MAD relaxed them, and then, with every mass set to 25 u, melted the middle of the stack at 5000 K, held it at 3200 K for 4.5 ps, cooled it to 1400 K in 9 ps and then to 100 K, and relaxed it. r²SCAN at 500 eV (PAW, Γ point, dipole correction) then relaxed it for up to 12 steps, towards 0.12 eV/Å. Atoms tagged 0 stayed where the potentials put them, and those tagged 2 moved as one body. The undoped stacks' and crystalline oxides' values were calculated beforehand in the DFT code, with the same PAW files. A threshold shift is the vacuum step of a blank, which is the same stack with a layer of HfO₂, less this stack's.", "check_against_measurements": "This method missed its check: for six elements, differences between mean shifts were 0.32 V off, where 0.25 was allowed and predicting no change gives 0.44. That supports a large change's direction, and not its size. The other quantities are unchecked. No measured shift was compared for In. Measured with Sr alone, in other stacks: the most negative of five caps of unknown dose (Kirsch et al., Applied Physics Letters, 2008), whose shifts were 0.25 to 0.6 V in size (Sivasubramani et al., VLSI Symposium 2007).", "limits": "There is no silicon channel, gate metal or fixed charge, and the layer was put at the interface by hand. The potentials have no explicit long-range electrostatics. PET-MAD's energies favour large dipoles more than r²SCAN's do, so it probably exaggerates differences between layers. The slab's free faces can set its gap. The melt's height is fixed by an assumed volume for each oxide, which the added thickness mostly repeats.", "note": "This is one small glass. Its step scatters from glass to glass by 0.6 to 1.2 V, depending on the layer, so only the mean of many is a prediction. A state's shares are as the DFT code divides it among the atoms, and another division would give other shares.", "zero_of_the_shifts": "The blank only adds HfO₂ to HfO₂, which should shift nothing, yet its vacuum step lies 0.26 ± 0.05 V from that of the stack with no layer, for an unknown cause. So the zero of these shifts is unsure by about that much, and those from the blank were mostly more negative than the measured ones.", "threshold_shift_of_all_cells_V": {"mean": -0.549, "standard_error": 0.076, "cells": 127, "mean_from_the_stack_with_no_layer": -0.278}, "r2SCAN": {"vacuum_step_hafnia_less_silica_eV": -0.399, "slab_gap_eV": 2.266, "highest_filled_state_shares": {"Si": 0.0, "O": 0.94, "Hf": 0.06, "In": 0.0, "Sr": 0.0}, "lowest_empty_state_shares": {"Si": 0.02, "O": 0.54, "Hf": 0.06, "In": 0.37, "Sr": 0.01}, "threshold_shift_V": -0.762, "largest_force_left_eV_per_angstrom": 0.089, "dopants": {"In": {"effective_coordination_number": 4.83, "oxygen_bond_angstrom": 2.127, "share_of_its_oxygens_on_Si": 0.4, "share_of_its_oxygens_on_Hf": 0.72}, "Sr": {"effective_coordination_number": 5.75, "oxygen_bond_angstrom": 2.558, "share_of_its_oxygens_on_Si": 0.5, "share_of_its_oxygens_on_Hf": 0.6}}, "Si_O_Si_bridges": 42, "oxygens_on_one_Si": 12, "O_O_bonds": 0}, "structure_from_the_learned_potentials": {"cell_angstrom": [10.5, 10.5, 29.0], "elements": "Si Si O O Si O Si O Si Si O O O O O O Si O O Si O O Si O O O O O Si O O O O Si O O Si Si O O Si O Si Si O O Si Si O O O O O O Si O O O O O O O Si O O Si O Si Si O O Si O O O O O O Hf O Hf O O O Hf O O O O O O O Hf O O Hf O O O Hf O Hf Hf Hf Hf O Hf O Hf Hf O Hf O O O O O Hf O O Hf Hf O O Hf Hf O O O O O O O O O Hf Hf O O O Hf O Hf Hf In In In O O O O O Sr O In Sr O O O O In In O", "tags": "0101000011100001110111100100111111100110000111000101011000111001111011102221111221112111112212221111212212212112212121122121211112111222112111121111111111111111111", "positions_angstrom": [[4.026, 0.804, 5.983], [7.508, 6.452, 11.456], [7.85, 9.579, 5.137], [7.765, 6.306, 9.872], [6.425, 9.243, 5.894], [7.815, 1.216, 8.35], [9.622, 6.257, 5.812], [5.628, 2.714, 8.63], [4.563, 5.36, 12.182], [1.86, 3.168, 9.766], [0.842, 5.609, 11.763], [0.784, 2.546, 5.292], [5.471, 4.987, 5.343], [0.204, 5.222, 5.111], [9.85, 6.064, 7.43], [5.591, 5.074, 9.543], [7.18, 2.486, 9.143], [1.69, 10.406, 9.665], [6.724, 6.075, 7.404], [7.022, 5.337, 8.799], [0.498, 4.085, 9.553], [10.138, 3.287, 12.635], [10.123, 4.936, 12.593], [9.876, 7.841, 5.465], [8.093, 5.905, 5.302], [3.881, 5.845, 13.545], [2.8, 4.302, 5.231], [1.184, 4.244, 7.304], [3.771, 0.303, 13.698], [2.208, 2.178, 8.575], [1.399, 6.336, 9.224], [1.677, 2.238, 11.092], [7.234, 2.366, 10.738], [4.608, 3.936, 8.92], [3.336, 3.828, 9.9], [3.598, 0.368, 7.516], [8.024, 10.09, 8.26], [1.945, 6.385, 10.793], [2.407, 1.038, 14.403], [4.524, 2.376, 5.826], [1.084, 0.961, 5.595], [5.212, 10.276, 5.51], [9.383, 9.387, 5.706], [8.646, 9.198, 11.282], [8.593, 5.454, 12.202], [0.681, 8.506, 13.611], [1.238, 4.073, 5.692], [2.177, 0.593, 8.305], [4.113, 4.438, 7.484], [8.614, 10.214, 12.608], [6.049, 7.687, 5.496], [3.476, 5.89, 11.077], [2.629, 0.649, 5.114], [8.08, 9.554, 9.805], [5.497, 2.866, 13.644], [6.734, 9.429, 7.496], [9.28, 9.691, 7.312], [1.032, 0.646, 7.182], [7.845, 3.935, 8.639], [9.868, 1.063, 10.605], [2.043, 7.907, 11.314], [10.432, 10.447, 5.013], [4.257, 4.004, 5.926], [9.601, 1.396, 14.657], [6.005, 6.209, 12.068], [0.915, 0.811, 10.829], [10.132, 8.586, 11.158], [0.467, 5.274, 8.324], [0.978, 8.831, 12.063], [7.706, 7.992, 11.879], [1.169, 10.44, 12.165], [6.55, 6.152, 5.809], [5.439, 9.941, 23.175], [7.905, 8.521, 21.832], [2.89, 10.064, 23.288], [0.56, 9.768, 16.056], [5.007, 3.499, 15.039], [0.247, 1.348, 21.357], [9.508, 9.631, 14.566], [10.412, 10.092, 23.331], [9.741, 1.518, 22.978], [1.348, 1.423, 17.444], [0.172, 8.358, 21.303], [3.724, 9.621, 12.679], [9.508, 4.855, 22.845], [1.682, 3.747, 15.632], [4.817, 1.456, 13.279], [1.202, 6.795, 19.449], [3.861, 1.209, 17.512], [0.262, 4.96, 21.298], [3.001, 6.722, 23.216], [7.929, 4.67, 21.661], [5.718, 1.556, 19.103], [0.505, 3.181, 23.125], [8.374, 6.547, 23.306], [6.661, 10.126, 21.605], [5.25, 5.272, 21.098], [2.506, 6.762, 15.676], [5.808, 4.782, 18.355], [9.682, 6.771, 18.795], [5.469, 1.465, 21.369], [2.252, 6.989, 17.692], [4.144, 8.404, 22.726], [1.834, 3.177, 21.599], [7.91, 1.784, 15.844], [2.657, 8.431, 21.312], [1.546, 10.127, 21.682], [9.076, 0.931, 17.563], [4.196, 1.218, 22.979], [0.104, 10.296, 17.944], [0.302, 6.84, 17.093], [9.566, 8.196, 22.883], [0.314, 6.607, 23.187], [4.17, 6.819, 18.721], [2.734, 4.969, 21.371], [2.827, 4.939, 17.76], [5.722, 1.908, 23.987], [4.106, 4.792, 19.447], [6.922, 10.423, 19.581], [8.592, 3.127, 23.687], [6.87, 6.496, 21.788], [7.882, 4.312, 18.618], [7.98, 1.037, 22.257], [7.205, 2.78, 19.585], [4.264, 5.105, 22.88], [6.111, 6.647, 17.571], [7.856, 10.123, 15.639], [9.212, 8.808, 18.351], [4.192, 2.852, 19.553], [3.42, 3.182, 23.049], [7.866, 6.349, 19.747], [8.019, 6.217, 17.285], [1.658, 3.095, 19.555], [5.493, 6.934, 23.162], [2.674, 1.313, 21.457], [1.628, 6.631, 21.618], [2.77, 0.1, 16.33], [9.881, 4.666, 18.522], [5.952, 4.46, 23.667], [2.776, 8.973, 17.601], [2.654, 1.371, 19.16], [8.064, 3.54, 16.701], [7.529, 9.885, 17.707], [6.781, 2.974, 22.747], [8.599, 1.844, 12.123], [0.511, 6.962, 15.012], [3.603, 4.952, 15.43], [5.962, 8.636, 17.758], [10.254, 5.253, 14.17], [4.22, 0.171, 19.755], [9.009, 7.782, 14.881], [5.412, 8.35, 21.038], [7.848, 5.43, 14.985], [4.265, 10.08, 15.136], [4.358, 8.785, 19.263], [4.958, 8.017, 13.907], [6.524, 1.156, 17.244], [1.373, 10.311, 19.562], [5.517, 6.326, 15.785], [7.144, 2.554, 13.897], [1.025, 3.711, 17.644], [0.842, 2.469, 14.274], [5.107, 3.833, 12.365]]}, "structure_after_r2SCAN": {"cell_angstrom": [10.5, 10.5, 29.0], "elements": "Si Si O O Si O Si O Si Si O O O O O O Si O O Si O O Si O O O O O Si O O O O Si O O Si Si O O Si O Si Si O O Si Si O O O O O O Si O O O O O O O Si O O Si O Si Si O O Si O O O O O O Hf O Hf O O O Hf O O O O O O O Hf O O Hf O O O Hf O Hf Hf Hf Hf O Hf O Hf Hf O Hf O O O O O Hf O O Hf Hf O O Hf Hf O O O O O O O O O Hf Hf O O O Hf O Hf Hf In In In O O O O O Sr O In Sr O O O O In In O", "tags": "0101000011100001110111100100111111100110000111000101011000111001111011102221111221112111112212221111212212212112212121122121211112111222112111121111111111111111111", "positions_angstrom": [[4.026, 0.804, 5.983], [7.315, 6.614, 11.408], [7.85, 9.579, 5.137], [7.658, 6.426, 9.843], [6.425, 9.243, 5.894], [7.815, 1.216, 8.35], [9.622, 6.257, 5.812], [5.628, 2.714, 8.63], [4.423, 5.442, 12.053], [1.891, 3.188, 9.776], [0.686, 5.876, 11.691], [0.784, 2.546, 5.292], [5.471, 4.987, 5.343], [0.204, 5.222, 5.111], [9.85, 6.064, 7.43], [5.574, 5.085, 9.536], [7.178, 2.49, 9.145], [1.644, 10.454, 9.678], [6.724, 6.075, 7.404], [7.006, 5.363, 8.808], [0.557, 4.142, 9.576], [10.094, 3.53, 12.406], [9.964, 5.152, 12.475], [9.876, 7.841, 5.465], [8.093, 5.905, 5.302], [3.568, 5.773, 13.368], [2.8, 4.302, 5.231], [1.184, 4.244, 7.304], [3.675, 0.637, 13.52], [2.209, 2.186, 8.583], [1.325, 6.439, 9.148], [1.697, 2.279, 11.111], [7.18, 2.375, 10.734], [4.617, 3.933, 8.916], [3.369, 3.824, 9.92], [3.598, 0.368, 7.516], [8.024, 10.09, 8.26], [1.844, 6.542, 10.709], [2.379, 1.479, 14.227], [4.524, 2.376, 5.826], [1.084, 0.961, 5.595], [5.212, 10.276, 5.51], [9.383, 9.387, 5.706], [8.577, 9.258, 11.307], [8.41, 5.628, 12.157], [0.921, 8.658, 13.638], [1.238, 4.073, 5.692], [2.177, 0.593, 8.305], [4.113, 4.438, 7.484], [8.574, 10.358, 12.54], [6.049, 7.687, 5.496], [3.364, 5.998, 10.922], [2.629, 0.649, 5.114], [8.125, 9.574, 9.792], [5.516, 3.098, 13.548], [6.734, 9.429, 7.496], [9.28, 9.691, 7.312], [1.032, 0.646, 7.182], [7.846, 3.966, 8.685], [9.84, 1.272, 10.483], [2.016, 8.063, 11.243], [10.432, 10.447, 5.013], [4.257, 4.004, 5.926], [9.569, 1.723, 14.413], [5.808, 6.382, 12.009], [0.846, 0.914, 10.788], [10.04, 8.56, 11.303], [0.467, 5.274, 8.324], [0.944, 8.946, 12.057], [7.536, 8.136, 11.85], [0.91, 10.564, 12.156], [6.55, 6.152, 5.809], [5.384, 10.446, 23.013], [7.85, 9.027, 21.671], [2.834, 10.57, 23.126], [0.554, 10.228, 15.945], [5.077, 3.818, 14.921], [0.191, 1.874, 21.188], [9.547, 9.92, 14.458], [10.357, 10.598, 23.169], [9.686, 2.023, 22.816], [1.305, 1.899, 17.318], [0.114, 8.847, 21.135], [3.499, 10.054, 12.414], [9.453, 5.361, 22.684], [1.601, 4.12, 15.477], [4.881, 1.659, 13.257], [1.181, 7.268, 19.275], [3.818, 1.6, 17.326], [0.197, 5.481, 21.123], [2.946, 7.227, 23.054], [7.874, 5.175, 21.5], [5.693, 1.985, 18.884], [0.45, 3.686, 22.963], [8.319, 7.053, 23.144], [6.606, 10.631, 21.443], [5.199, 5.749, 20.936], [2.452, 7.07, 15.488], [5.732, 5.271, 18.216], [9.662, 7.205, 18.676], [5.414, 1.971, 21.208], [2.203, 7.406, 17.494], [4.089, 8.909, 22.565], [1.779, 3.682, 21.437], [7.906, 2.15, 15.714], [2.602, 8.936, 21.15], [1.49, 10.633, 21.52], [9.032, 1.378, 17.457], [4.141, 1.723, 22.817], [0.061, 10.764, 17.827], [0.247, 7.204, 16.939], [9.511, 8.702, 22.721], [0.259, 7.113, 23.025], [4.072, 7.252, 18.567], [2.679, 5.474, 21.21], [2.794, 5.342, 17.559], [5.667, 2.413, 23.825], [4.018, 5.238, 19.315], [6.901, 10.886, 19.418], [8.536, 3.633, 23.525], [6.815, 7.001, 21.627], [7.798, 4.784, 18.398], [7.925, 1.543, 22.096], [7.156, 3.234, 19.347], [4.208, 5.61, 22.719], [5.955, 7.082, 17.328], [7.967, 10.446, 15.56], [9.218, 9.235, 18.201], [4.199, 3.306, 19.325], [3.365, 3.687, 22.888], [7.877, 6.826, 19.591], [7.854, 6.653, 17.08], [1.695, 3.636, 19.391], [5.438, 7.439, 23.001], [2.619, 1.818, 21.296], [1.572, 7.137, 21.456], [2.683, 0.511, 16.163], [9.808, 5.113, 18.351], [5.897, 4.966, 23.505], [2.727, 9.385, 17.442], [2.643, 1.86, 18.998], [8.018, 3.938, 16.513], [7.504, 10.249, 17.583], [6.726, 3.48, 22.586], [8.613, 1.986, 12.09], [0.415, 7.076, 14.877], [3.548, 5.161, 15.375], [5.9, 9.062, 17.626], [10.078, 5.4, 14.07], [4.191, 0.637, 19.598], [9.032, 8.071, 14.647], [5.349, 8.84, 20.874], [7.638, 5.807, 14.78], [4.042, 10.297, 14.926], [4.269, 9.235, 19.104], [4.042, 8.137, 13.737], [6.489, 1.499, 17.027], [1.349, 10.806, 19.416], [5.311, 6.69, 15.567], [7.156, 2.829, 13.767], [0.942, 4.143, 17.491], [0.787, 2.856, 14.085], [5.085, 3.97, 12.222]]}, "run_times": ["melt and quench of 2 cells with the learned potential PET-MAD, 64 runs (163 atoms): 2,027 to 4,912 s each on 4 vCPUs (AMD EPYC, Intel Xeon).", "r²SCAN relaxation, 127 runs (163 atoms): 136 to 1,043 s each on 16 vCPUs (AMD EPYC, Intel Xeon).", "HSE06 single point, 4 runs (163 atoms): 420 to 833 s each on 16 vCPUs (AMD EPYC, Intel Xeon)."]}